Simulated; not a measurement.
{"formula": "Sr3Cr2O8", "space_group": "C2", "property": "the electronic and static permittivities, Born charges and optical vibrations at Γ", "method": {"name": "the dielectric response, starting from the crystal as relaxed in HSE06+D3", "program": "our DFT code", "as_run": ["Our DFT code calculated the response to a field and the vibrations at Γ by perturbation theory in HSE06+D3, for the relaxed crystal, in its magnetic order. The force constants come from a coarser k-mesh than usual, on which soft polar vibrations come out too soft."], "in_general": "Perturbation theory gives the electronic permittivity and, except in most magnets, the Born charges. Where it can't take the ground state's functional, another stands in. Harmonic vibrations give the ions' part. Against measurements, r²SCAN's electronic permittivity was typically 5% off (HSE06's 2%), at worst 31% high or 66% low, and the top frequency 3%. Across 120 crystals, r²SCAN's static permittivity was typically 4% off below 20, and 21% above. Our DFT code gives the electrons' response and force constants. A repeat uses VASP. Our own scripts take slopes where runs give only forces or Berry phases, impose symmetry and sum rules, find the modes, and apply Gonze and Lee's formulas."}, "notes": ["Our DFT code calculated the response to a field and the vibrations at Γ by perturbation theory in HSE06+D3, for the relaxed crystal, in its magnetic order. The force constants come from a coarser k-mesh than usual, on which soft polar vibrations come out too soft."], "caution": "Some of these results are doubtful; see the notes after them.", "values": {"electronic_permittivity": null, "static_permittivity": null, "refractive_index": null, "birefringence": null, "lowest_optical_vibration_at_Γ_in_cm⁻¹": null, "highest_vibration_at_Γ_without_the_longitudinal_shift_in_cm⁻¹": null, "highest_vibration_at_Γ_with_the_longitudinal_shift_in_cm⁻¹": null}, "structure": {"cell": {"a": 9.538, "b": 5.506, "c": 7.368, "beta": 115.4}, "sites": [["Sr", "2a", 0, 0, 0], ["Sr", "4c", 0.203, 0.0343, 0.6093], ["Cr", "4c", 0.0944, 0.5337, 0.7835], ["O", "4c", 0.013, 0.2808, 0.2971], ["O", "4c", 0.0217, 0.7765, 0.3125], ["O", "4c", 0.1757, 0.577, 0.0304], ["O", "4c", 0.2312, 0.5313, 0.696]], "relaxed_in": "HSE06+D3", "starting_structure": "a measured one from the Crystallography Open Database"}, "notes_on_the_results": {"notes": ["This tool's values are printed only as calculated, and are too unsure to count as results. It has a soft vibration that may be polar, which may need a finer k-mesh than is used for a cell of this size.", "Electronic permittivity ε∞, with the ions held: 3.68 along b, and from 3.68 to 3.74 in the plane of a and c, with a mean of 3.70. Well below the gap and above the vibrations, the mean gives a refractive index of 1.923, and the birefringence is 0.015.", "Born charges in e, as means over directions, with their range over an element's sites: Sr +2.56 to +2.91, Cr +3.67, O −2.02 to −1.89.", "The static permittivity is too unsure to count as a result. A polar vibration, at 30i cm⁻¹, is too near zero to tell whether the crystal would distort, since for such a vibration a real frequency under 60 cm⁻¹ can't be told from an imaginary one. From the electrons and the real vibrations alone, the static permittivity would be 21.3 along b, and from 10.1 to 63.9 in the plane of a and c, with a mean of 31.8.", "Optical vibrations at Γ, without the longitudinal shift, run from 30i to 926 cm⁻¹, and number 36. The lowest one's kinetic energy is 100% O, and the highest one's 88% O and 12% Cr. With the field that a long polar wave brings, the highest frequency in any direction is 993 cm⁻¹, and that vibration's kinetic energy is 74% O and 26% Cr.", "By site, the lowest vibration's kinetic energy is 36% O2, 32% O4 and 31% O1."], "on_the_method": {"caveats": ["This tool's values are printed only as calculated, and are too unsure to count as results. It has a soft vibration that may be polar, which may need a finer k-mesh than is used for a cell of this size.", "The static permittivity is too unsure to count as a result. A polar vibration, at 30i cm⁻¹, is too near zero to tell whether the crystal would distort, since for such a vibration a real frequency under 60 cm⁻¹ can't be told from an imaginary one."]}}, "run_times": {"this_calculation": ["Our DFT code, HSE06+D3 DFPT Γ-point phonons with their ground state (13 atoms, 3×3×3 k-mesh, spin-polarised): 1.8 h on 16 vCPUs (Intel Xeon).", "Our DFT code, HSE06 single point (13 atoms, 48 k-points, spin-polarised): 3.5 min on 16 vCPUs (Intel Xeon).", "Our DFT code, HSE06 DFPT permittivity and Born charges with their ground state (13 atoms, 48 k-points, spin-polarised): 8.3 min on 32 vCPUs (AMD EPYC).", "Together these used 34 vCPU-hours."]}}